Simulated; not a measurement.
{"kind": "a ferroelectric domain wall in a random alloy", "material": "Al₀.₅₈₃Y₀.₄₁₇N", "phase": "wurtzite (P6₃mc), whose non-polar parent has flat hexagonal layers. That phase is assumed, and needn't be the stable one, nor switch in practice", "condition": "on its own relaxed lattice", "wall": "180° wall on (10-10), the zigzag inversion boundary IDB*", "method": "Plane-wave PAW DFT at 0 K, with no applied field and no zero-point energy, in the DFT code, whose builds are named with the runs below. The main method is r²SCAN+rVV10, on whose forces the structures were relaxed. The periodic cell has 216 sites and two walls, and is 27 Å long. It holds one random arrangement (number 3), with the guests spread evenly over the planes, and its lattice is the single domain's, relaxed in the host's shape. The wall's energy is the mean of four walls, from two cells in which the domains have changed places, so that the alloy's local preference for either domain cancels. One wall was then put at four places, 3.0 Å apart, which climbing elastic bands join, with the wall held flat, so that all the rows of atoms in one plane reverse together. A wall that moves row by row meets lower barriers. The learned potential PET-MAD proposed starts and steps. It relaxed 6 shaken copies of each single domain, 11 of each place of the wall and several starting paths for each band, and DFT tried the lowest. A copy of a single domain in which a row had reversed wasn't counted, though in a rich alloy one can be lower. The values in r²SCAN, PBEsol, LDA and HSE06 are single points on the main method's structures, stretched as each one's lattice of the pure host is, which tend to agree better than separate relaxations would. In a rich alloy the pure host's stretch leaves the other methods under stress. The DFT code's energies are on a shifted 2×2×1 k-mesh, at a cutoff of 540 eV (510 in HSE06). Its search for lower electronic states was on for each of those points, which were closed shells, without spin.", "numerical_checks": "One arrangement in a small cell is only a sample. Along one series of AlScN the wall's energy strayed from a smooth trend by up to about 20%. Barriers hold only for the cell that is named, since in AlN eight lone defects' effects on one changed by 100% of their mean size, on average, in a cell of twice the area.", "series": ["The 180° wall on (10-10), the zigzag inversion boundary IDB*, in AlN alloyed with Y, in arrangement 3, changing the share of its Al that is replaced", "The 180° wall on (10-10), the zigzag inversion boundary IDB*, in AlN with about 42% of its Al replaced, in arrangement 3, changing the guests"], "lab_check": "No measured barrier or binding energy was found, nor any directly measured wall energy, so those are unchecked. The main method met five of six marks on walls' structure and gap, which were set beforehand. At GaN's (10-10) wall one domain's Ga layers lie 7.5 pm along c from the other's N layers, against a measured 8 ± 1 (7% less), and the wall expands by 4.7 pm, against 0 ± 4, which is the miss (1.7% of the planes' spacing; Labat et al., doi:10.1021/acsnano.5b03857). That plane is lower than (11-20), as is seen. The gap there is unchanged within 0.4%, where luminescence suggests a fall of 0.55% (arXiv:1607.04036). That met its mark only barely, so small changes of a gap shouldn't be trusted. In GaN with 31% Sc, the steps between facing columns are 2% larger for the metals, and 15% smaller for N, than those imaged in a film that its authors modelled at that share (arXiv:2312.08645).", "wall_energy_mJ_per_m2": {"r²SCAN+rVV10": 167, "r²SCAN": 158, "PBEsol": 156, "LDA": 167, "HSE06": 153}, "mean_barrier_of_the_three_steps_in_both_directions_mJ_per_m2": {"r²SCAN+rVV10": 306, "r²SCAN": 306, "PBEsol": 273, "LDA": 288, "HSE06": 302}, "agreement": "The methods agree on the sign of the wall's energy, and span 8% of the largest value. The methods agree on the sign of the mean barrier to one step of the wall, and span 11% of the largest value.", "frame": "The wall lies in the xy plane, with the domain A above it and B below, and a step moves it upwards, so that B grows. From the non-polar parent, A's cations are shifted against its anions towards +x, and B's towards −x, and at a 90° wall both towards +z as well. A row is a line of atoms along x.", "steps": [{"band": 1, "cations_in_the_rows_that_reverse": {"Y": 5, "Al": 7}, "barrier_upwards_and_downwards_eV": {"r²SCAN+rVV10": [1.581, 1.399], "r²SCAN": [1.57, 1.405], "PBEsol": [1.433, 1.265], "LDA": [1.516, 1.32], "HSE06": [1.543, 1.388]}}, {"band": 2, "cations_in_the_rows_that_reverse": {"Y": 5, "Al": 7}, "barrier_upwards_and_downwards_eV": {"r²SCAN+rVV10": [2.112, 2.821], "r²SCAN": [2.129, 2.827], "PBEsol": [1.89, 2.564], "LDA": [1.96, 2.65], "HSE06": [2.091, 2.823]}}, {"band": 3, "cations_in_the_rows_that_reverse": {"Al": 7, "Y": 5}, "barrier_upwards_and_downwards_eV": {"r²SCAN+rVV10": [1.82, 2.435], "r²SCAN": [1.819, 2.438], "PBEsol": [1.609, 2.157], "LDA": [1.66, 2.236], "HSE06": [1.784, 2.389]}}], "in_r²SCAN+rVV10": {"lattice_Å": {"a": 3.412, "c": 5.19}, "shift_between_the_domains_as_a_share_of_the_pure_host's": 0.896, "wall's_area_in_the_cell_Å2": 106.2, "pure_host's_wall_energy_mJ_per_m2": 257, "bonds_and_charges": {"about": "An ion's neighbours are the counter-ions within 1.27 times the mean of its three shortest bonds.", "in_a_single_domain": {"Y": {"ions_by_number_of_neighbours": {"4": 29, "5": 16}, "shortest_mean_longest_bond_Å": [2.128, 2.283, 2.831], "least_and_most_Bader_charge": [1.92, 2.03]}, "N": {"least_and_most_Bader_charge": [-2.49, -1.86]}, "Al": {"ions_by_number_of_neighbours": {"4": 63}, "shortest_mean_longest_bond_Å": [1.826, 1.936, 2.186], "least_and_most_Bader_charge": [2.45, 2.5]}}, "within_2.9_Å_of_the_walls": {"Y": {"ions_by_number_of_neighbours": {"4": 14, "5": 6}, "shortest_mean_longest_bond_Å": [2.122, 2.266, 2.739], "least_and_most_Bader_charge": [1.92, 2.04]}, "N": {"least_and_most_Bader_charge": [-2.5, -2.03]}, "Al": {"ions_by_number_of_neighbours": {"4": 28}, "shortest_mean_longest_bond_Å": [1.814, 1.929, 2.12], "least_and_most_Bader_charge": [2.45, 2.5]}}}}, "gap_on_the_k-mesh,_which_misses_Γ,_in_a_single_domain_and_with_the_walls_eV": {"r²SCAN+rVV10": [2.96, 3.01], "HSE06": [3.71, 3.81]}, "structure_in_r²SCAN+rVV10": {"about": "The atoms within 2.9 Å of the plane where the domains were joined, in Å.", "cell": [[10.38, 0.0, 0.0], [0.0, 10.235, 0.0], [-0.245, 1.169, 26.646]], "atoms": ["Y -0.166 6.714 -1.998", "N 2.784 6.862 -1.850", "Y -0.073 0.186 -2.108", "N 2.781 -0.199 -2.163", "Al -0.482 3.501 -1.908", "N 2.968 3.720 -1.912", "Al 4.758 6.937 -1.891", "N 7.992 6.532 -2.169", "Al 4.747 -0.162 -1.933", "N 8.089 0.326 -1.763", "Y 5.116 3.608 -1.959", "N 7.895 3.449 -1.753", "Al 2.305 8.586 -1.019", "N 0.352 8.590 -0.970", "Y 2.710 1.741 -0.977", "N 0.484 2.066 -1.296", "Al 2.246 5.082 -0.956", "N 0.304 4.924 -0.919", "Y 7.478 8.505 -1.098", "N 5.213 8.544 -0.908", "Al 7.337 1.796 -0.953", "N 5.262 1.473 -0.972", "Al 7.404 5.174 -1.025", "N 5.486 5.522 -0.931", "Y 0.272 8.685 1.215", "N 2.533 8.855 0.904", "Y 0.185 1.828 0.875", "N 2.425 1.672 1.230", "Al 0.379 5.060 0.979", "N 2.286 4.867 0.956", "Al 5.487 8.567 1.055", "N 7.453 8.526 1.076", "Al 5.418 1.752 0.917", "N 7.344 2.017 0.900", "Al 5.547 5.192 0.919", "N 7.424 5.007 0.845", "Al 3.020 10.326 2.045", "N -0.340 10.532 2.368", "Al 2.957 3.341 1.860", "N -0.472 3.646 1.772", "Y 2.928 6.844 1.832", "N -0.017 6.625 1.972", "Y 7.814 10.453 2.076", "N 4.989 10.330 2.048", "Al 8.046 3.538 1.785", "N 4.833 3.475 1.535", "Y 8.016 6.649 2.106", "N 5.214 6.850 2.008"]}, "run_times": ["r²SCAN+rVV10 relaxation of the unit cell, with starts or steps proposed by the learned potential PET-MAD, and its Berry phases (4 atoms): 26 s on 8 vCPUs (AMD EPYC).", "r²SCAN+rVV10 relaxations and elastic bands of a clean wall in the DFT code, with starts or steps proposed by the learned potential PET-MAD (36 atoms): 259 s on 8 vCPUs (AMD EPYC).", "r²SCAN+rVV10 single points, with a search for lower electronic states (36 atoms): 39 s on 8 vCPUs (AMD EPYC).", "r²SCAN+rVV10 relaxations of the alloy's two single domains, in the DFT code, with starts or steps proposed by the learned potential PET-MAD (216 atoms): 779 s on 16 vCPUs (AMD EPYC).", "r²SCAN+rVV10 relaxations of the alloy with the wall at one place, in the DFT code, with starts or steps proposed by the learned potential PET-MAD, 5 runs (216 atoms): 259 to 477 s each on 16 vCPUs (AMD EPYC, Intel Xeon).", "r²SCAN+rVV10 elastic bands of one step of the wall, in the DFT code, with starts or steps proposed by the learned potential PET-MAD, 3 runs (216 atoms): 1,508 to 3,177 s each on 16 vCPUs (AMD EPYC).", "r²SCAN+rVV10 single points, with a search for lower electronic states (216 atoms): 1,418 s on 16 vCPUs (AMD EPYC).", "r²SCAN relaxation of the unit cell, with starts or steps proposed by the learned potential PET-MAD, and its Berry phases (4 atoms): 22 s on 8 vCPUs (AMD EPYC).", "r²SCAN single points, with a search for lower electronic states (216 atoms): 1,280 s on 16 vCPUs (AMD EPYC).", "PBEsol relaxation of the unit cell, with starts or steps proposed by the learned potential PET-MAD, and its Berry phases (4 atoms): 20 s on 8 vCPUs (AMD EPYC).", "PBEsol single points, with a search for lower electronic states (216 atoms): 440 s on 16 vCPUs (AMD EPYC).", "LDA relaxation of the unit cell, with starts or steps proposed by the learned potential PET-MAD, and its Berry phases (4 atoms): 17 s on 8 vCPUs (AMD EPYC).", "LDA single points, with a search for lower electronic states (216 atoms): 309 s on 16 vCPUs (AMD EPYC).", "HSE06 relaxation of the unit cell, with starts or steps proposed by the learned potential PET-MAD (4 atoms): 19 s on 8 vCPUs (AMD EPYC).", "HSE06 single points, with a search for lower electronic states (216 atoms): 174 s on one H200."]}